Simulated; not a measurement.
{"formula": "TiCoIn", "space_group": "P-62m", "property": "magnetic moments under pressure", "method": {"name": "r²SCAN, from cells of slightly less and more volume with the shape and atoms relaxed, at 0 K", "program": "dft", "known_error": "In our tests of r²SCAN on three strongly magnetic metals, the net moment's fall with pressure was within 12% of the measured one in two of them, but three times too small in YFe₂, and in 29 crystals whose d ln m/d ln V was 1 or more, another meta-GGA found no magnetic order in half, and typically differed by a factor of two in the rest."}, "notes": ["The remaining notes are on the crystal's structure and ground state.", "r²SCAN puts the magnetic metals Cr, Fe and Co too low in energy beside many of their compounds, so one that has been made can seem unstable, most of all where that element is among its competing phases.", "r²SCAN can give a metal moments that are too large, or that the real one lacks, and can choose the wrong order."], "caution": "The crystal's structure or ground state is in some doubt; see the notes after the results.", "structure": {"cell": {"a": 7.261, "c": 3.106}, "sites": [["Ti", "3f", 0.3876, 0, 0], ["Co", "1a", 0, 0, 0], ["Co", "2d", "1/3", "2/3", 0.5], ["In", "3g", 0.7197, 0, 0.5]], "relaxed_in": "r²SCAN", "starting_structure": "a guess, made by putting other elements into a known structure and scaling its cell"}, "values": {"log_moment_slope_with_log_volume": 2.58, "hydrostatic_bulk_modulus_GPa": 129}, "ground_state": {"method": "r²SCAN", "program": "dft", "energy_above_hull_meV_per_atom": 161, "magnetic_order": "ferrimagnetic", "kind_of_order_is_decided_in_this_method": false}, "notes_on_the_results": {"notes": ["With 2% less and more volume (steps of 0.02 in ln V), and the shape and atoms relaxed, in the same magnetic order, the pressure changes by +2.70 and −2.46 GPa, which is a bulk modulus of 129 GPa. Each 1% of volume changes a by 0.28% and c by 0.45%.", "The integral of the spin density's size, which is 0.53 μB per atom, changes by −5.17% when squeezed and by +5.14% when stretched, so d ln m/d ln V is 2.58. The net moment changes by −0.013 and +0.015 μB per formula unit.", "The remaining notes are on the crystal's structure and ground state.", "The magnetic order is undecided, since most of the net moment is that of Co spins, alone or in chains or layers, on which the other spins' couplings largely cancel, and no order was obtained that differs only in that these alternate."]}, "run_times": {"this_property": ["r²SCAN relaxation in a fixed cell, 7 runs (9 atoms, 784 k-points, spin-polarised): from 15 s (1 step) to 84 s (3 steps) on 16 vCPUs, summing to 6.6 min."]}}